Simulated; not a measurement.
{"formula": "LiIn", "space_group": "Fd-3m", "property": "sound speeds, the Debye temperature, and rough estimates of the thermal conductivity", "method": {"name": "Christoffel's equation for sound, starting from the crystal as relaxed in optB86b-vdW", "program": "VASP 6.6.1", "run_in": "optB86b-vdW", "by_quantity": ["Debye temperature, longitudinal speed of sound, transverse speed of sound: optB86b-vdW, from the elastic constants"], "in_general": "The elastic constants, from strained cells in the ground state's own method, give the speeds and the Debye temperature. Cahill's model gives the conductivity of a glass, and Slack's formula a rough one for the crystal, with no scattering calculated and the anharmonicity guessed from Poisson's ratio. In our test on 51 measured crystals, with r²SCAN's elastic constants, Slack's was typically off by a factor of 2.6, either way. The ground state's own program gives the stresses. Our own scripts fit the elastic constants to them, and apply the published formulas."}, "structure": {"origin_choice": 2, "cell": {"a": 6.836}, "sites": [["Li", "8a", 0.125, 0.125, 0.125], ["In", "8b", 0.375, 0.375, 0.375]], "relaxed_in": "optB86b-vdW", "starting_structure": "a measured one from the Crystallography Open Database"}, "values": {"longitudinal_sound_speed_of_a_polycrystal_in_km/s": 3.13, "shear_sound_speed_of_a_polycrystal_in_km/s": 1.45, "Debye_mean_of_the_sound_speeds_in_km/s": 1.42, "highest_sound_speed_in_any_direction_in_km/s": 3.78, "lowest_sound_speed_in_any_direction_in_km/s": 0.58, "acoustic_impedance_of_a_polycrystal_in_MRayl": 15.8, "Debye_temperature_from_the_elastic_constants_in_K": 156, "least_lattice_thermal_conductivity_at_300_K_by_Cahill's_model_in_W/(m_K)": 0.44, "lattice_thermal_conductivity_at_300_K_by_Slack's_formula_in_W/(m_K)": null}, "notes_on_the_results": {"notes": ["Sound, from the elastic constants by VASP's optB86b-vdW: in a polycrystal 3.13 km/s lengthwise and 1.45 in shear, from a bulk modulus of 35.4 GPa, a shear modulus of 10.6 GPa and a density of 5.06 g/cm³. Its acoustic impedance is 15.8 MRayl.", "The three waves' speeds in km/s are 2.73, 2.34 and 2.34 along a. Over all directions they range from 0.58 to 3.78.", "Debye temperature: 156 K, from a mean speed of 1.42 km/s, which is over the single crystal's directions and weights the slowest waves most.", "Cahill's model gives 0.44 W/(m K) at 300 K for the conductivity that its lattice would have as a glass, which is roughly the least that it could have.", "In optB86b-vdW it is a metal, whose electrons carry and scatter heat, so Slack's estimate is left out."]}, "run_times": {"this_calculation": ["The learned potential PET-OMat, finite-difference Hessian to precondition DFT's relaxation, 2 runs (4 atoms): 8 to 9 s each on 4 vCPUs (AMD EPYC).", "VASP, optB86b-vdW relaxation in a fixed cell for the elastic constants, 2 runs (4 atoms, 15×15×15 k-mesh, 3 steps): 4.4 to 4.5 min each on 16 vCPUs (AMD EPYC).", "Together these used 2.4 vCPU-hours."]}}